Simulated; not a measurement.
{"formula": "Y6Au2TeSe3", "space_group": "C2/m", "property": "orbital make-up of the electronic states", "method": {"name": "r²SCAN+rVV10, with Löwdin's projections of the states", "program": "our DFT code", "known_error": "In our tests on 61 crystals, our DFT code and VASP agreed within 0.05 eV on a centre and 1 point on a share nine times in ten, but another choice of orbitals often changes a share by 10 to 60% of itself, and typically moves a centre by 0.1 eV, or by 0.3 for an early metal's d and 0.7 for a metal's p."}, "notes": ["Our DFT code projects the states on free atoms' orbitals, made orthogonal by Löwdin's method, and our own script averages over energy, so counts and shares are approximate.", "A shell's centre is the mean energy of the middle 80% of its filled states, over all its element's atoms, and its marks are the means around their 10% and 90% points. Its count includes its share of the bonds, so a formally empty shell has one too.", "Energies are from the Fermi level, and states are counted down to −12 eV, or −17 for Y 4d, Te 5s, Te 5p and Se 4p. A shell may have gaps between its marks, so its centre is a mean and needn't be a level. Weight in a distant band can pull a mark far out, and the centre too.", "Densities of states are of both spins, and are converged to about 5%, except beside narrow peaks and in dips. Those at the Fermi level are averaged over about 0.1 eV, so beside a steep edge they take in its tail.", "The rest of the states lies in shells that aren't named, such as most elements' outer s, or in no orbital, as between the atoms. Most metals' empty p shells aren't projected on, so their neighbours' counts and shares take in part of that weight.", "The d shell of Y is wide enough to take in part of the neighbours' states, so its weight in the filled states and at the Fermi level can be too high.", "These states are calculated without spin–orbit coupling, which would split Au 5d, Se 4p and Te 5p."], "values": {"filled_shells": {"Y 4d": {"electrons_per_atom": 2.1, "centre_eV": -2.98, "lower_mark_eV": null, "upper_mark_eV": -0.3}, "Au 5d": {"electrons_per_atom": 9.5, "centre_eV": -5.1, "lower_mark_eV": -5.5, "upper_mark_eV": -4.4}, "Te 5s": {"electrons_per_atom": 1.6, "centre_eV": -12.72, "lower_mark_eV": -12.9, "upper_mark_eV": -12.2}, "Te 5p": {"electrons_per_atom": 4.5, "centre_eV": -4.3, "lower_mark_eV": -5.7, "upper_mark_eV": -3.2}, "Se 4p": {"electrons_per_atom": 4.6, "centre_eV": -4.73, "lower_mark_eV": -5.9, "upper_mark_eV": -3.7}}, "states_at_the_fermi_level_per_eV_per_atom": 0.4, "mean_states_per_eV_per_atom_in_ranges_from_the_fermi_level": {"−1.5 to 0 eV": 0.44, "−0.3 to 0 eV": 0.39, "0 to 0.3 eV": 0.38, "0 to 1.5 eV": 0.57}, "shares_at_the_fermi_level_percent": {"Y 4d": 76, "Se 4p": 5, "Au 5d": 3, "Te 5p": 2, "the rest": 15}, "states_at_the_fermi_level_per_eV_per_atom_of_its_element": {"Y 4d": 0.61, "Au 5d": 0.08, "Te 5s": 0.003, "Te 5p": 0.079, "Se 4p": 0.073}}, "structure": {"cell": {"a": 18.485, "b": 4.04, "c": 8.51, "beta": 107.52}, "sites": [["Y", "4i", 0.1611, 0, 0.6031], ["Y", "4i", 0.176, 0, 0.1172], ["Y", "4i", 0.4896, 0, 0.728], ["Au", "4i", 0.3211, 0, 0.6317], ["Te", "2a", 0, 0, 0], ["Se", "2c", 0, 0, 0.5], ["Se", "4i", 0.3413, 0, 0.1463]], "relaxed_in": "r²SCAN+rVV10", "starting_structure": "a calculated one from the Alexandria database"}, "ground_state": {"method": "r²SCAN+rVV10", "program": "our DFT code", "energy_above_hull_meV_per_atom": 40, "magnetic_order": "none"}, "notes_on_the_results": {"notes": ["Part of Y 4d lies far down, among the s bands, which pull its lower mark down to −7.9 eV, so that isn't given as a value.", "Within 1.5 eV of the Fermi level the density of states, per eV and atom and averaged over about 0.1 eV, is highest (0.85) at +1.45 eV. Unaveraged, it is under 0.002, as in a gap or a very light band, from about −2.67 to −1.47 eV."]}, "run_times": {"this_property": ["Our DFT code, r²SCAN+rVV10 single point with density of states (12 atoms, 405 k-points, 2,312-point k-mesh for the density of states): 1.8 min on 16 vCPUs (AMD EPYC)."]}}